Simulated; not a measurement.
{"series": "Mn adatoms on Ti(0001), under strain", "what_changes": "the biaxial strain", "about": "These values are gathered from the members' own records, and the series may have further members that aren't given here. A pair of members is compared in the methods that have both. The methods disagree on it if two put it in opposite orders, each by more than any stated margin, and it's otherwise too close to tell if one is within that margin. Signs are counted likewise. A percentage is null where the mean size is within the margin. Agreement between methods doesn't show that they're right.", "quantities": [{"quantity": "barrier for hopping, in the easiest direction, in eV", "methods_and_checks": [{"for": ["3% of biaxial compression", "1.5% of biaxial compression", "1.5% of biaxial tension", "3% of biaxial tension"], "about": "Plane-wave PAW in the DFT code. Sites and paths were searched on a learned potential that was corrected to each member's first method, and were converged in every semilocal one, while any hybrid's values are single points. A barrier for hopping is the highest saddle on the lowest route that was found from the adatom's lowest site to a copy of it, less that site's energy. On flat faces, mostly of metals, r²SCAN+rVV10's barriers have a median error of 26% against 87 measurements, which misses our mark of 20%. No strained, capped, alloyed or partly covered metal was among them."}, {"for": ["no strain"], "about": "Plane-wave PAW in the DFT code. Sites and paths were searched on a learned potential that was corrected to each member's first method, and were converged in every semilocal one, while any hybrid's values are single points. A barrier for hopping is the highest saddle on the lowest route that was found from the adatom's lowest site to a copy of it, less that site's energy. On flat faces, mostly of metals, r²SCAN+rVV10's barriers have a median error of 26% against 87 measurements, which misses our mark of 20%."}], "members": [{"member": "3% of biaxial compression", "note": "Its own record lists a doubt, and the adatom is only metastable on the surface.", "PBEsol": 0.164, "RPBE": 0.011}, {"member": "1.5% of biaxial compression", "note": "Its own record lists a doubt, and the adatom is only metastable on the surface.", "PBEsol": 0.125, "RPBE": 0.014}, {"member": "no strain", "note": "Its own record lists a doubt.", "PBEsol": 0.136, "r²SCAN+rVV10": 0.076, "RPBE": 0.021}, {"member": "1.5% of biaxial tension", "note": "Its own record lists a doubt, and the adatom is only metastable on the surface.", "PBEsol": 0.175, "r²SCAN+rVV10": 0.056}, {"member": "3% of biaxial tension", "note": "Its own record lists a doubt.", "PBEsol": 0.281, "r²SCAN+rVV10": 0.034}], "agreement": {"margin": 0.02, "all methods": {"on_each_member's_sign": {"agree": 3, "disagree": 0, "too_close_to_tell": 2}, "on_each_pair's_order": {"agree": 0, "disagree": 2, "too_close_to_tell": 4}}, "RPBE against PBEsol": {"on_each_member's_sign": {"agree": 1, "disagree": 0, "too_close_to_tell": 2}, "on_each_pair's_order": {"agree": 0, "disagree": 0, "too_close_to_tell": 3}, "mean_difference": -0.126, "mean_absolute_difference_as_percent_of_the_mean_size": 89.2, "mean_absolute_difference_in_changes_between_members_as_percent_of_their_mean_size": 107.7}, "r²SCAN+rVV10 against PBEsol": {"on_each_member's_sign": {"agree": 3, "disagree": 0}, "on_each_pair's_order": {"agree": 0, "disagree": 2, "too_close_to_tell": 1}, "mean_difference": -0.142, "mean_absolute_difference_as_percent_of_the_mean_size": 72.0, "mean_absolute_difference_in_changes_between_members_as_percent_of_their_mean_size": 129.0}}}, {"quantity": "adsorption energy, in eV", "methods_and_checks": ["Plane-wave PAW in the DFT code. Sites and paths were searched on a learned potential that was corrected to each member's first method, and were converged in every semilocal one, while any hybrid's values are single points. An adsorption energy is from the clean slab and the free atom, and is negative where the atom binds. Against 26 measured adsorption energies of metal atoms, nearly all on metals, r²SCAN+rVV10's median error is 26% (0.53 eV; always guessing the measured median gives 15%), and it binds too strongly in 21. That misses our mark of 10%."], "members": [{"member": "3% of biaxial compression", "note": "Its own record lists a doubt, and the adatom is only metastable on the surface.", "PBEsol": -3.87, "r²SCAN+rVV10": -3.34, "RPBE": -2.888}, {"member": "1.5% of biaxial compression", "note": "Its own record lists a doubt, and the adatom is only metastable on the surface.", "PBEsol": -3.755, "r²SCAN+rVV10": -3.206, "RPBE": -2.833}, {"member": "no strain", "note": "Its own record lists a doubt.", "PBEsol": -3.689, "r²SCAN+rVV10": -3.083, "RPBE": -2.788}, {"member": "1.5% of biaxial tension", "note": "Its own record lists a doubt, and the adatom is only metastable on the surface.", "PBEsol": -3.666, "r²SCAN+rVV10": -2.972, "RPBE": -2.752}, {"member": "3% of biaxial tension", "note": "Its own record lists a doubt.", "PBEsol": -3.652, "r²SCAN+rVV10": -2.888, "RPBE": -2.735}], "agreement": {"margin": 0.02, "all methods": {"on_each_member's_sign": {"agree": 5, "disagree": 0}, "on_each_pair's_order": {"agree": 9, "disagree": 0, "too_close_to_tell": 1}}, "r²SCAN+rVV10 against PBEsol": {"on_each_member's_sign": {"agree": 5, "disagree": 0}, "on_each_pair's_order": {"agree": 9, "disagree": 0, "too_close_to_tell": 1}, "mean_difference": 0.629, "mean_absolute_difference_as_percent_of_the_mean_size": 16.9, "mean_absolute_difference_in_changes_between_members_as_percent_of_their_mean_size": 116.8}, "RPBE against PBEsol": {"on_each_member's_sign": {"agree": 5, "disagree": 0}, "on_each_pair's_order": {"agree": 9, "disagree": 0, "too_close_to_tell": 1}, "mean_difference": 0.927, "mean_absolute_difference_as_percent_of_the_mean_size": 24.9, "mean_absolute_difference_in_changes_between_members_as_percent_of_their_mean_size": 32.4}}}, {"quantity": "barrier for exchange with a surface atom, in eV", "methods_and_checks": [{"for": ["no strain"], "about": "Plane-wave PAW in the DFT code. Sites and paths were searched on a learned potential that was corrected to each member's first method, and were converged in every semilocal one, while any hybrid's values are single points. In an exchange the adatom takes a surface atom's place, and that atom becomes the adatom. On flat faces, mostly of metals, r²SCAN+rVV10's barriers have a median error of 26% against 87 measurements, which misses our mark of 20%."}, {"for": ["1.5% of biaxial tension", "3% of biaxial tension"], "about": "Plane-wave PAW in the DFT code. Sites and paths were searched on a learned potential that was corrected to each member's first method, and were converged in every semilocal one, while any hybrid's values are single points. In an exchange the adatom takes a surface atom's place, and that atom becomes the adatom. On flat faces, mostly of metals, r²SCAN+rVV10's barriers have a median error of 26% against 87 measurements, which misses our mark of 20%. No strained, capped, alloyed or partly covered metal was among them."}], "members": [{"member": "no strain", "note": "Its own record lists a doubt.", "PBEsol": 0.602}, {"member": "1.5% of biaxial tension", "note": "Its own record lists a doubt, and the adatom is only metastable on the surface.", "PBEsol": 0.47}, {"member": "3% of biaxial tension", "note": "Its own record lists a doubt.", "PBEsol": 0.337, "RPBE": 0.938}]}]}